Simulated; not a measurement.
{"formula": "Zr2NiSi2", "space_group": "C2/m", "property": "optical response and colour of a metal", "method": {"name": "r²SCAN", "program": "dft", "known_error": "In our tests on 21 metals, its reflectance near 633 nm missed the measured one by 4 percentage points in the median, but by 19 to 28 in copper, TiN and AuAl₂, and in an earlier test by 38 in VN."}, "notes": ["The spectrum is that of independent particles, without local fields or spin–orbit coupling. The free electrons' damping isn't calculated, but taken as 0.1 eV. The transitions between bands are smeared by 0.1 eV, and their lifetimes, which would smooth peaks and dips, are left out.", "A reflectance is a flat surface's at normal incidence, and the colour is that of its mirror reflection in daylight. They and ε are means over polarisations. The film is free-standing and has that mean ε, and the sunlight is AM1.5G. The sphere is far smaller than the wavelength, and a value for a range is a mean over photon energy.", "The lowest plasmon is taken as the first energy at which ε₁ rises through zero with an ε₂ under 2, or under 5 if that zero is sharp. The strongest peak of energy loss can lie far higher. Over 8 eV ε₁ often grazes zero, so the plasmon can be many eV wide, and another zero could have counted. Its energy hasn't been tested against measurement."], "values": {"unscreened_plasma_energy_of_free_electrons_eV": 2.83, "least_unscreened_plasma_energy_over_polarisations_eV": 2.6, "polarisation_of_plasmon_and_onset": "in the direction in which the crystal conducts best", "lowest_plasmon_eV": 18.35, "interband_onset_eV": null, "reflectance_percent": {"450 nm": 45, "550 nm": 47, "633 nm": 52, "650 nm": 52}, "permittivity_at_633_nm": {"ε1": 3.4, "ε2": 21}, "interband_ε2": {"0.5 eV": 47, "0.75 eV": 31, "1 eV": 26, "1.25 eV": 24, "1.5 eV": 23, "2 eV": 20, "3 eV": 14, "5 eV": 11}, "colour_CIELAB": {"L*": 75, "a*": 2, "b*": 4, "C*": 4}, "sunlight_absorbed_by_an_opaque_piece_percent": 48, "daylight_through_a_10_nm_film_percent": 26, "width_of_hyperbolic_range_eV": 0.0, "absorption_of_a_small_sphere_in_water_um2_per_um3": {"400 to 700 nm": 14, "700 to 1350 nm": 5.0}, "mean_interband_ε2_from_800_to_2500_nm": 28}, "structure": {"cell": {"a": 9.814, "b": 3.886, "c": 9.501, "beta": 117.97}, "sites": [["Zr", "4i", 0.0014, 0, 0.1752], ["Zr", "4i", 0.1896, 0, 0.6033], ["Ni", "4i", 0.2803, 0, 0.1441], ["Si", "4i", 0.3545, 0, 0.9352], ["Si", "4i", 0.4829, 0, 0.6186]], "relaxed_in": "r²SCAN", "starting_structure": "a calculated one from the Alexandria database"}, "ground_state": {"method": "r²SCAN", "program": "dft", "energy_above_hull_meV_per_atom": 0, "magnetic_order": "none"}, "notes_on_the_results": {"notes": ["The free electrons' plasma energy is 2.83 eV (3.2 at 27° from a, 2.7 along b and 2.6 at 55° from c). The plasmon is given for light polarised in the direction in which the crystal conducts best. That polarisation's ε₁ first rises through zero at 1.00 eV, but with an ε₂ of 27 that is too damped to count as a plasmon. The lowest zero that is sharp, or has little loss, is the plasmon at 18.35 eV.", "For light polarised in the direction in which the crystal conducts best, the ε₂ of the transitions between bands is already over 1 at 0.3 eV, the lowest energy that is looked at, so no onset is given. A clear window, in which it stays under 1 just above the plasmon, is looked for only where the plasmon lies under 5 eV.", "At 633 nm, depending on the polarisation, the reflectance runs from 51 to 53%, a contrast of 2 points.", "The absorption of a small sphere of it in water has no strong, clear peak between 0.5 and 5 eV, but rises to 42 μm² per μm³ by 5 eV. The sphere's plasmon needs ε₁ near −3.5 and a small ε₂.", "From 5.18 eV to 6.76 eV, ε₁ is negative for one polarisation and positive for another, and that is the widest of several such stretches. But to count as hyperbolic it has to be larger in size than ε₂ in both, and no such range is 0.05 eV wide. Within that stretch it comes nearest at 5.80 eV, where ε is −0.77 + 9.0i nearly perpendicular to the ab plane and 0.80 + 9.6i along b."]}, "run_times": {"this_property": ["r²SCAN single point with independent-particle optics (10 atoms, 450 k-points, 79 empty bands, k·p interpolation between the k-points): 6.4 min on 16 vCPUs (AMD EPYC)."]}}